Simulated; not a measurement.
{"formula": "RbPd2F5", "space_group": "Imma", "property": "effective masses", "method": {"name": "r²SCAN without spin–orbit coupling or phonons, as the bare bands' conductivity masses, averaged over each edge's carriers at 300 K", "program": "The DFT code and BoltzTraP2 26.3.1", "known_error": "We have no test on magnets or on bands as narrow as its electrons', whose masses depend strongly on the functional, and whose real carriers often hop as small polarons."}, "notes": ["A carrier's mass is the harmonic mean over directions.", "The distance to the next band is the least at one k-point, among the states within 0.1 eV of the edge.", "The moments are held in their order, which a real crystal may have lost at 300 K. Another order, even of nearly the same energy, can halve or double a heavy mass.", "Coordinates of k are in the reciprocal axes of the conventional cell.", "The remaining notes are on the crystal's structure and ground state.", "r²SCAN can choose the wrong magnetic order, or give one to a crystal that really has none."], "caution": "Some of these results are doubtful; see the notes after them.", "values": {"electron_mass_mₑ": 5.3, "electron_masses_by_direction_mₑ": {"along c": 4.2, "along a": 5.2, "along b": 7.3}, "electron_density_of_states_mass_mₑ": 12, "effective_density_of_conduction_states_at_300_K_per_cm3": 1e+21, "conduction_bottom_at": "zone-boundary point k = (0.5, 0.5, 0)", "distance_to_the_next_conduction_band_of_its_spin_eV": 0.0, "hole_mass_mₑ": 1.3, "hole_masses_by_direction_mₑ": {"along a": 0.46, "along c": 12, "along b": 18}, "hole_density_of_states_mass_mₑ": 3.4, "effective_density_of_valence_states_at_300_K_per_cm3": 1.6e+20, "valence_top_at": "Γ", "distance_to_the_next_valence_band_of_its_spin_eV": 0.59}, "structure": {"cell": {"a": 6.306, "b": 7.747, "c": 10.636}, "sites": [["Rb", "4e", 0, 0.25, 0.6007], ["Pd", "4a", 0, 0, 0], ["Pd", "4c", 0.25, 0.25, 0.25], ["F", "4e", 0, 0.25, 0.9098], ["F", "16j", 0.2341, 0.0705, 0.381]], "relaxed_in": "r²SCAN", "starting_structure": "a calculated one from the Materials Project"}, "ground_state": {"method": "r²SCAN", "program": "dft", "energy_above_hull_meV_per_atom": 4, "magnetic_order": "antiferromagnetic"}, "notes_on_the_results": {"notes": ["The gap of these bands, 0.88 eV, is well under HSE06's, 2.57, so their edges may be other states than the real ones, or have other shapes.", "The remaining notes are on the crystal's structure and ground state.", "Without a U, the gap in r²SCAN of a compound with moments on an open d shell can be several times too narrow."]}, "run_times": {"this_property": ["r²SCAN single point with band energies, 6 runs (16 atoms, 144 k-points, spin-polarised): from 18 s (bands at 1 k-point) to 51 s (bands at 257 k-points) on 16 vCPUs (AMD EPYC), summing to 3.6 min.", "BoltzTraP2, band interpolation and Boltzmann transport (16 atoms, 8 bands, 581 irreducible k-points): 9 s on 4 vCPUs (AMD EPYC).", "Together these used 59 vCPU-minutes."]}}